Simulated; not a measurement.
{"formula": "Ba3AlN3", "space_group": "P2_1/c", "property": "spin–orbit splittings at the band edges", "method": {"name": "r²SCAN with spin–orbit coupling", "program": "dft", "known_error": "In our tests on 11 semiconductors with no atom heavier than tellurium, r²SCAN's split-off energies were typically 5% under the measured ones (in Carrier and Wei, arXiv:cond-mat/0403409), while its gaps are usually too narrow, and its spin splittings have had only one test against measurement (Sakano et al., arXiv:1205.3005)."}, "notes": ["The bands, and so the gap, were made self-consistent with spin–orbit coupling, with no atom moved.", "The crystal has an inversion, which with time reversal keeps every level twofold, so no band's spins are split.", "Coordinates of k are in the reciprocal axes of the conventional cell.", "The remaining notes are on the crystal's structure and ground state.", "The gap in r²SCAN is typically 20 to 30% too narrow, by our tests."], "caution": "The crystal's structure or ground state is in some doubt; see the notes after the results.", "structure": {"cell": {"a": 7.757, "b": 6.687, "c": 10.675, "beta": 95.62}, "sites": [["Ba", "4e", 0.0371, 0.1402, 0.1577], ["Ba", "4e", 0.3438, 0.1808, 0.9387], ["Ba", "4e", 0.3694, 0.679, 0.7948], ["Al", "4e", 0.1467, 0.5828, 0.0656], ["N", "4e", 0.1025, 0.0507, 0.4052], ["N", "4e", 0.238, 0.6502, 0.5461], ["N", "4e", 0.2902, 0.054, 0.6976]], "relaxed_in": "r²SCAN", "starting_structure": "a calculated one from the Alexandria database"}, "values": {"r²SCAN_gap_without_the_coupling_eV": 1.55, "r²SCAN_gap_with_the_coupling_eV": 1.55, "valence_top_at": "zone-boundary point k = (0.5, 0.5, 0)", "conduction_bottom_at": "near k = (0.24, 0.38, −0.34)", "valence_spin_splitting_meV": 0, "valence_spin_splitting_coefficient_α_eV_Å": 0, "conduction_spin_splitting_meV": 0, "conduction_spin_splitting_coefficient_α_eV_Å": 0}, "ground_state": {"method": "r²SCAN", "program": "dft", "energy_above_hull_meV_per_atom": 57, "magnetic_order": "none"}, "notes_on_the_results": {"notes": ["Without the coupling, neither edge is a threefold level that lies clear of the other bands, so no split-off energy is given.", "The remaining notes are on the crystal's structure and ground state.", "Learned potentials relaxed some other structures of this formula and put them higher, and DFT didn't calculate them, so one may still be lower."]}, "run_times": {"this_property": ["r²SCAN+SOC single point with band energies (28 atoms, 18 k-points, with a search for the band edges over many further k-points): 33 s on 16 vCPUs (AMD EPYC)."]}}